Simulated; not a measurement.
{"formula": "YPtAgAu", "space_group": "F-43m", "property": "Mössbauer parameters", "of": {"nucleus": "197Au"}, "method": {"name": "r²SCAN", "program": "dft", "known_error": "In our tests on ten salts, and no alloy, its splittings missed the measured ones by 0.4 mm/s on average, and by as much where they were small."}, "notes": ["The parameters are for atoms at rest. They are calculated with harder PAW data than usual. Velocities are for the γ ray of 77.3 keV.", "The line was fitted to shifts from −1.47 to +2.45 mm/s, so one outside that range may be further off.", "The values leave out spin–orbit coupling."], "values": {"sites": {"Au": {"isomer_shift_mm_per_s": null, "quadrupole_splitting_mm_per_s": 0}}}, "structure": {"cell": {"a": 6.777}, "sites": [["Y", "4a", 0, 0, 0], ["Pt", "4c", 0.25, 0.25, 0.25], ["Ag", "4b", 0.5, 0.5, 0.5], ["Au", "4d", 0.75, 0.75, 0.75]], "relaxed_in": "r²SCAN", "starting_structure": "a calculated one from the Alexandria database"}, "ground_state": {"method": "r²SCAN", "program": "dft", "energy_above_hull_meV_per_atom": 114, "magnetic_order": "none"}, "notes_on_the_results": {"notes": ["At Au the isomer shift comes out as +5.15 mm/s.", "By Löwdin's projections, Au's d orbitals hold 9.67 electrons. These counts move charge from anions to cations, so they compare only between sites with like neighbours, and to about 0.03 electron.", "The isomer shift is against a source in Pt, from the density at the nucleus by a straight line that is fitted to the measured shifts of 12 sites. It misses those by nearly a fifth of their range, so the shift isn't given as a value."]}, "run_times": {"this_property": ["r²SCAN single point with electric field gradients, 2 runs (4 atoms, 800 eV cutoff): 51 s (23×23×23 k-mesh) and 71 s (17×17×17 k-mesh) on 4 vCPUs.", "r²SCAN single point (4 atoms, 14×14×14 k-mesh): 12 s on 4 vCPUs (AMD EPYC).", "Together these used 8.9 vCPU-minutes."]}}